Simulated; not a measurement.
{"formula": "BaSrMgSi2O7", "space_group": "P2_1", "property": "point defect", "of": {"defect": "F on O's site", "site": ["O", "2a", 0.2397, 0.6911, 0.1273]}, "method": {"name": "DD-RSH-CAM supercell at one k-point, with the atoms held where r²SCAN left them after a search in PBEsol, and corrected for its size", "program": "VASP 6.6.1, with our DFT code for the band gap and the permittivities, and pydefect 0.10.1 for the correction", "known_error": "Seventeen donors' levels were 0.19 eV from measured ones on average, but the six deeper than 0.1 eV were 0.4 off and the worst 1.7."}, "notes": ["VASP then ran DD-RSH-CAM on four of the defect's structures and on the perfect cell, with the atoms held. Those are the states that were stable in r²SCAN or might become so, and the hybrid hasn't tested any other charge. The valence-band top is the perfect cell's highest level, moved by r²SCAN's step from its k-point to the true top, and the gap of 8.6 eV is DD-RSH-CAM's by our DFT code. DD-RSH-CAM's share of exact exchange falls from 100% at short range to 36% at long range, which is the inverse of the crystal's electronic permittivity, and is half way between at 0.3 Å.", "Only the nearest neighbours are listed, so longer bonds may be left out.", "In our tests on nine oxides of Zn, Cd or main-group metals, DD-RSH-CAM's gap was always wider than the measured one, by 0.7 eV on average. So this gap may be too wide, and levels may lie nearer one edge or both than is given.", "The remaining notes are on the crystal's structure and ground state.", "The gap in r²SCAN is typically 20 to 30% too narrow, by our tests."], "caution": "Some of these results are doubtful; see the notes after them.", "values": {"host_band_gap_eV": 8.62, "stable_charges": [1, -1], "transition_levels": [{"charges": "+1/-1", "above_valence_band_eV": 7.1, "below_conduction_band_eV": 1.52}]}, "structure": {"cell": {"a": 5.275, "b": 8.122, "c": 8.126, "beta": 90.91}, "sites": [["Ba", "2a", 0.0131, 0, 0.0881], ["Sr", "2a", 0.0042, 0.6662, 0.4162], ["Mg", "2a", 0.4979, 0.8335, 0.747], ["Si", "2a", 0.4446, 0.4708, 0.6016], ["Si", "2a", 0.4562, 0.1952, 0.8767], ["O", "2a", 0.2397, 0.6911, 0.1273], ["O", "2a", 0.2513, 0.9727, 0.4045], ["O", "2a", 0.2953, 0.4111, 0.4347], ["O", "2a", 0.3109, 0.0274, 0.8189], ["O", "2a", 0.3122, 0.642, 0.6613], ["O", "2a", 0.3357, 0.2551, 0.0503], ["O", "2a", 0.3492, 0.3333, 0.7404]], "relaxed_in": "r²SCAN", "starting_structure": "a calculated one from the Materials Project"}, "ground_state": {"method": "r²SCAN", "program": "our DFT code", "energy_above_hull_meV_per_atom": 1, "magnetic_order": "none"}, "notes_on_the_results": {"notes": ["Charges from +1 to −1 were calculated, in a supercell of 48 atoms whose images lie 9.6 Å apart. There, at one mean-value k-point, away from Γ, VASP relaxed 13 defect structures with PBEsol, and then, with r²SCAN, the best at each charge that the defect held. A relaxation stops, often at its first step in the second functional, once it is predicted to gain under 4 meV more in the first or 8 meV in the second, and that gain is counted. One that runs out of steps may have up to 50 meV left. The size correction (after Kumagai and Oba) uses a static permittivity of 7.1 to 8.4 by axis. Of three sites it is on the one that is lowest at a charge of +1, by 0.27 and 1.26 eV in PBEsol. Its other charges were started only there, and on another site its levels may differ. Of the seven sites that O has, only three were calculated.", "As the Fermi level rises through the gap, the defect's charge goes from +1 to −1. (+1/−1) lies 7.10 eV above the valence-band top and 1.52 eV below the conduction-band bottom. It takes more than one electron at once (negative U), and there the charge 0 lies 0.63 eV higher.", "Counting from the valence-band top, the study from r²SCAN's energies, in HSE06's gap of 6.3 eV, has (+1/0) at 4.81 eV; (0/−1) unsettled at 5.68 eV. That puts (+1/0) 1.49 eV below HSE06's conduction-band bottom. That study's energy at a charge of 0 isn't plain r²SCAN's, whose self-interaction tends to spread a carrier. The trapped electron's energy is taken from its orbital, as calculated in the same structure without that carrier. Not all of that study's levels are settled.", "At a charge of +1, it has 1 Si at 1.66 Å, where O had 1 Si at 1.61 Å. At a charge of −1, it has 1 Sr at 2.27 Å, 2 Ba at 2.58 to 2.62 Å, 2 O at 2.63 to 2.71 Å and 1 Si at 2.67 Å, where O had 1 Si at 1.61 Å and 1 Ba at 2.68 Å, and lies 0.9 Å off the site.", "At a charge of −1, DD-RSH-CAM leaves a force of 0.8 eV/Å, net of any in the perfect cell, on an atom, so that state might gain up to some tenths of an eV by relaxing. With self-interaction taken out, the study in r²SCAN traps an electron 1.49 eV from the conduction-band bottom, at a charge of 0. Methods can differ by half an eV or more on such a carrier, even on one structure."]}, "run_times": {"this_property": ["Our DFT code, r²SCAN DFPT permittivity and Born charges with their ground state (24 atoms, 24 k-points, further k-points of its own for the field's response): 26 s on 16 vCPUs (AMD EPYC).", "Our DFT code, RPA@r²SCAN dielectric matrix at one q-point with its ground state (24 atoms, 2 k-points, 1,452 empty bands, 150 eV screening cutoff): 46 s on 16 vCPUs (Intel Xeon).", "Our DFT code, DD-RSH-CAM single point (24 atoms, 16 k-points): 1.9 min on 16 vCPUs (Intel Xeon).", "Our DFT code, r²SCAN single point (24 atoms, 24 k-points): 21 s on 4 vCPUs (Intel Xeon).", "Our DFT code, HSE06 single point (24 atoms, 16 k-points): 82 s on 16 vCPUs (Intel Xeon).", "Our DFT code, r²SCAN single point with band energies (24 atoms, 54 k-points, bands at 4 k-points): 32 s on 4 vCPUs (Intel Xeon).", "Our DFT code, r²SCAN DFPT Γ-point phonons, permittivity and Born charges with their ground state (24 atoms, 24 k-points, further k-points of its own for the field's response): 59 s on 16 vCPUs (AMD EPYC).", "pydefect, finite-size charge corrections, 18 runs: 2 to 3 s each on 4 vCPUs, summing to 39 s.", "Its runs, timed or not, include those on the perfect crystal, and the semilocal search for the defect's structures."]}}